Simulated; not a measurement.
{"formula": "SrCa2P2", "space_group": "P-3m1", "property": "point defect", "of": {"defect": "Li on Ca's site"}, "method": {"name": "r²SCAN+rVV10 supercell at one k-point, searched from several starting structures in PBEsol, corrected for its size, and set against HSE06's band edges", "program": "VASP 6.6.1, with our DFT code for the band edges and the permittivity, and pydefect 0.10.1 for the correction", "known_error": "Twenty-four acceptors' levels were 0.26 eV from measured ones on average, and mostly too deep, and localised holes were up to 0.8 eV too deep; formation energies were 0.5 eV off for Schottky and Frenkel pairs, nearly all in halides, and a like calculation of neutral oxygen vacancies was 0.8 eV off."}, "notes": ["Charges from +3 to −1 were calculated, in a supercell of 50 atoms whose images lie 11.0 Å apart. There, at one mean-value k-point, away from Γ, VASP relaxed 17 defect structures with PBEsol, and then, with r²SCAN+rVV10, the best at each charge that the defect held. A relaxation stops, often at its first step in the second functional, once it is predicted to gain under 4 meV more in the first or 8 meV in the second, and that gain is counted. One that runs out of steps may have up to 50 meV left. The size correction (after Kumagai and Oba) uses a static permittivity of 12.0 to 14.9 by axis.", "This Li has no valence electron left to give once the defect's charge is −1, so at +3 the further holes are on the host's atoms. Only the nearest neighbours are listed, so longer bonds may be left out.", "The remaining notes are on the crystal's structure and ground state.", "The gap in r²SCAN+rVV10 is typically 20 to 30% too narrow, by our tests."], "caution": "Some of these results are doubtful; see the notes after them.", "structure": {"cell": {"a": 4.689, "c": 7.435}, "sites": [["Sr", "1a", 0, 0, 0], ["Ca", "2d", "1/3", "2/3", 0.3532], ["P", "2d", "1/3", "2/3", 0.7555]], "relaxed_in": "r²SCAN+rVV10", "starting_structure": "a calculated one from the Alexandria database"}, "values": {"host_band_gap_eV": 2.32, "stable_charges": [3, 0, -1], "transition_levels": [{"charges": "+3/0", "above_valence_band_eV": 0.06, "below_conduction_band_eV": 2.26}, {"charges": "0/-1", "above_valence_band_eV": 0.45, "below_conduction_band_eV": 1.87}], "formation_energy_with_fermi_level_at_valence_band_top_eV": {"+3": 1.29, "+2": 1.79, "+1": 2.16, "0": 1.47, "-1": 1.92}, "formation_energy_with_fermi_level_in_mid_gap_eV": 0.76, "growth_for_these_energies": {"favours_the_defect": "most", "chemical_potentials_from_elements_at_0_K_eV": {"Li": -0.93, "Ca": -1.48}, "in_equilibrium_with": ["solid Sr₅P₄ (structure by analogy)", "solid LiCaP from the Materials Project", "solid Sr₂Ca₃P₄ (structure by analogy)"]}, "unpaired_electrons": {"+3": 0, "0": 1, "-1": 0}}, "ground_state": {"method": "r²SCAN+rVV10", "program": "our DFT code", "energy_above_hull_meV_per_atom": 0, "magnetic_order": "none"}, "notes_on_the_results": {"notes": ["Aligned by the mean electrostatic potential, HSE06's valence-band top lies 0.24 eV below r²SCAN+rVV10's, and its conduction-band bottom 0.15 eV above r²SCAN+rVV10's, whose gap is 1.93 eV with the supercell's settings. Unless it is said below, a deep level stays put while those edges move, so its depth changes by that edge's shift.", "The level (+3/0) takes more than one electron at once (negative U), and there the charge +2 lies 0.45 eV higher and +1 lies 0.75 eV higher. At the level (0/−1) the hole is localised on a single P (one with 3 Ca and 3 Sr neighbours), though it is at the point of spreading. Its energy is taken from the orbital that it empties, in the distorted cell with that orbital filled, since r²SCAN would spread it out, and moves with the valence-band top from r²SCAN to HSE06. In our tests holes that spread this far over their neighbours came out 0.2 to 0.3 eV too deep in a cell of the usual size.", "At a charge of −1, it has 3 P at 2.68 to 2.75 Å, where Ca had 4 P at 2.83 to 2.99 Å (of which 1 P is now 3.45 Å away). At a charge of +3, it has 4 P at 2.42 to 2.64 Å, where Ca had 4 P at 2.83 to 2.99 Å, and lies 0.5 Å off the site, and one P atom has moved 2.9 Å off its site, and two P have formed a bond of 2.29 Å. At a charge of 0 the defect has the localised hole. 45% of its orbital is on one P, with 9% on another P nearby. The first P's 3 bonds to Ca, of 2.79 Å, lengthen by 0.07 Å, and its 3 bonds to Sr, of 3.14 Å, lengthen by 0.08 Å.", "At a charge of +1 it or the atoms near it can rearrange, but the best such structure that was found misses being stable by 0.75 eV where it comes nearest: it has 4 P at 2.40 to 3.03 Å and 1 Ca at 2.86 Å, where Ca had 4 P at 2.83 to 2.99 Å, and lies 0.7 Å off the site, and 2 P atoms have moved 1.2 Å towards the defect's site, and two P have formed a bond of 2.42 Å.", "The following capture's numbers are only for information, and aren't settled, since the carrier is loosely trapped, and in GaN such a one's emission came out 0.8 eV too low. At a charge of 0 the defect can capture an electron from the conduction-band bottom, which frees 1.87 eV. The atoms then move, by 2.8 amu^½ Å in mass-weighted distance, and give 0.45 eV to phonons, so the emission peaks at 1.42 eV. Of that relaxation, 0.15 eV is the correction for the cell's size, mostly for the ions' polarisation beyond it. The motion and its forces are only those within the cell. By the forces that set off that motion, the phonons' mean energy is 28 meV, and so the Huang–Rhys factor is 16. That makes the band 0.27 eV wide at half its height in the cold, and 0.38 eV at 300 K. The two states' parabolas cross 1.1 eV up, which is the classical barrier to capture without light. Any error in HSE06's gap passes into these energies.", "That near the valence-band top, and at so high a charge, (+3/0) may not lie in the gap at all, given the error of the correction for the cell's size.", "With the Fermi level less than 0.41 eV below the conduction-band bottom its energy is below zero, so it would form until it had pushed the Fermi level back."]}, "run_times": {"this_property": ["Our DFT code, r²SCAN single point, 2 runs (5 atoms): 5 s (75 k-points) and 7 s (320 k-points) on 4 vCPUs (AMD EPYC).", "Our DFT code, r²SCAN single point with band energies, 2 runs (5 atoms, 75 k-points): 5 s (bands at 21 k-points) and 9 s (bands at 68 k-points) on 4 vCPUs (AMD EPYC).", "Our DFT code, HSE06 single point with band energies (5 atoms, 75 k-points, bands at 4 k-points): 29 s on 16 vCPUs (AMD EPYC).", "Our DFT code, r²SCAN single point with band energies (5 atoms, 144 k-points, bands at 4 k-points): 7 s on 4 vCPUs (AMD EPYC).", "Our DFT code, r²SCAN DFPT Γ-point phonons, permittivity and Born charges with their ground state (5 atoms, 144 k-points, further k-points of its own for the field's response): 12 s on 16 vCPUs (AMD EPYC).", "pydefect, finite-size charge corrections, 22 runs: 2 to 3 s each on 4 vCPUs (AMD EPYC), summing to 48 s.", "Its runs, timed or not, include those on the perfect crystal, and any on an element, but not those behind its hull of competing phases."]}}